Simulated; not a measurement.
{"formula": "MgZn3", "space_group": "P6_3/mmc", "property": "plasma frequency and Fermi velocity", "method": {"name": "r²SCAN", "program": "The DFT code and BoltzTraP2 26.3.1", "known_error": "In our tests on 28 metals, its plasma frequencies missed the measured ones by 13% in the median and were mostly too high, most of all in the magnets Fe and FeSn, at 1.7 and 2.6 times the measured."}, "notes": ["BoltzTraP2 interpolated the bands from 135 irreducible k-points. The sums over the Fermi surface are at 300 K, without spin–orbit coupling. The plasma frequency is Drude's, unscreened. All electrons are taken to have one mean free path λ, which isn't calculated. Correlations that make electrons heavier are left out."], "caution": "The crystal's structure or ground state is in some doubt; see the notes after the results.", "structure": {"cell": {"a": 4.292, "c": 8.08}, "sites": [["Mg", "2c", "1/3", "2/3", 0.25], ["Zn", "2a", 0, 0, 0], ["Zn", "4f", "1/3", "2/3", 0.5882]], "relaxed_in": "r²SCAN", "starting_structure": "a calculated one from the Alexandria database"}, "values": {"plasma_frequency_eV": 6.49, "rms_fermi_velocity_1e5_m_per_s": 10.2, "resistivity_times_mean_free_path_1e-16_ohm_m2": 12.9, "lowest_plasma_frequency_eV": 5.81, "highest_plasma_frequency_eV": 6.8, "resistivity_times_mean_free_path_along_best_axis_1e-16_ohm_m2": 12.5, "resistivity_times_mean_free_path_along_worst_axis_1e-16_ohm_m2": 13.7}, "ground_state": {"method": "r²SCAN", "program": "dft", "energy_above_hull_meV_per_atom": 50, "magnetic_order": "none"}, "notes_on_the_results": {"notes": ["The plasma frequency is 6.80 eV in the ab plane and 5.81 along c, with a root mean square of 6.49. On their own k-mesh, these sums have 0.25 states per eV and atom at the Fermi level.", "The resistivity times λ is 12.5 × 10⁻¹⁶ Ω m² in the ab plane and 13.7 along c, with a harmonic mean of 12.9.", "The remaining notes are on the crystal's structure and ground state.", "Another structure of this formula, one from Alexandria in space group R-3m, lies 26 meV per atom below the crystal."]}, "run_times": {"this_property": ["r²SCAN single point with band energies, 2 runs (8 atoms, 405 k-points): 11 s (bands at 64 k-points) and 16 s (bands at 135 k-points) on 4 vCPUs (Intel Xeon).", "r²SCAN single point with band energies (8 atoms, 405 k-points, bands at 320 k-points): 10 s on 16 vCPUs (Intel Xeon).", "BoltzTraP2, band interpolation and Boltzmann transport, 2 runs (8 atoms, 7 bands): 16 s (64 irreducible k-points) and 17 s (135 irreducible k-points) on 4 vCPUs (AMD EPYC).", "Together these used 6.7 vCPU-minutes."]}}